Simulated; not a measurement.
{"formula": "La2Co3NiP4", "space_group": "P-4m2", "property": "plasma frequency and Fermi velocity", "method": {"name": "r²SCAN", "program": "The DFT code and BoltzTraP2 26.3.1", "known_error": "In our tests on 28 metals, its plasma frequencies missed the measured ones by 13% in the median and were mostly too high, most of all in the magnets Fe and FeSn, at 1.7 and 2.6 times the measured."}, "notes": ["BoltzTraP2 interpolated the bands from 459 irreducible k-points. The sums over the Fermi surface are at 300 K, without spin–orbit coupling. The plasma frequency is Drude's, unscreened. All electrons are taken to have one mean free path λ, which isn't calculated. Correlations that make electrons heavier are left out.", "These are the figures of the magnetic order that is given, and can change much with that order.", "The remaining notes are on the crystal's structure and ground state.", "r²SCAN puts the magnetic metals Cr, Fe and Co too low in energy beside many of their compounds, so one that has been made can seem unstable, most of all where that element is among its competing phases.", "r²SCAN can give a metal moments that are too large, or that the real one lacks, and can choose the wrong order."], "values": {"plasma_frequency_eV": 3.63, "rms_fermi_velocity_1e5_m_per_s": 4.37, "resistivity_times_mean_free_path_1e-16_ohm_m2": 17.0, "lowest_plasma_frequency_eV": 1.45, "highest_plasma_frequency_eV": 4.33, "resistivity_times_mean_free_path_along_best_axis_1e-16_ohm_m2": 12.0, "resistivity_times_mean_free_path_along_worst_axis_1e-16_ohm_m2": 103}, "structure": {"cell": {"a": 4.047, "c": 9.265}, "sites": [["La", "2g", 0, 0.5, 0.2547], ["Co", "1a", 0, 0, 0], ["Co", "2g", 0, 0.5, 0.6071], ["Ni", "1b", 0.5, 0.5, 0], ["P", "1c", 0.5, 0.5, 0.5], ["P", "1d", 0, 0, 0.5], ["P", "2g", 0, 0.5, 0.8666]], "relaxed_in": "r²SCAN", "starting_structure": "a calculated one from the Alexandria database"}, "ground_state": {"method": "r²SCAN", "program": "dft", "energy_above_hull_meV_per_atom": 44, "magnetic_order": "antiferromagnetic"}, "notes_on_the_results": {"notes": ["The plasma frequency is 4.33 eV in the ab plane and 1.45 along c, with a root mean square of 3.63. On their own k-mesh, these sums have 0.40 states per eV and atom at the Fermi level.", "The resistivity times λ is 12.0 × 10⁻¹⁶ Ω m² in the ab plane and 103 along c, with a harmonic mean of 17.0."]}, "run_times": {"this_property": ["r²SCAN single point with band energies, 8 runs (20 atoms, 288 k-points, spin-polarised): from 34 s (bands at 40 k-points) to 2.6 min (bands at 320 k-points) on 16 vCPUs (AMD EPYC), summing to 14 min.", "BoltzTraP2, band interpolation and Boltzmann transport, 4 runs (20 atoms, 24 bands): from 6 s (40 irreducible k-points) to 7 s (459 irreducible k-points) on 4 vCPUs (AMD EPYC), summing to 26 s.", "Together these used 3.8 vCPU-hours."]}}